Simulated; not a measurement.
{"formula": "W2MoMnB4", "space_group": "Pmm2", "property": "magnetocrystalline anisotropy and orbital moments", "method": {"name": "r²SCAN with spin–orbit coupling, in the projected form, by second variation, summed by tetrahedra", "program": "dft", "known_error": "On 20 ferromagnetic metals in our tests, given their measured structures and orders, it had the measured easy direction for 16 and the anisotropy constant within a factor of two for 10, but another order can reverse its sign. r²SCAN has no unique form for spins that can tilt. On 60 random magnets with small cells, in the DFT code but with smearing, older PAW data and coarser k-meshes, the spin–orbit part in its multicollinear form, which we trust less, differed from the projected form's by a median of 21%, and had the other sign for 6. In the projected form, second variation came within 10% of self-consistent runs for 56 of the 58 of those that had both."}, "notes": ["The anisotropy is for 0 K, and includes the dipolar energy. We haven't tested the orbital moments against measurements.", "An element's sites are numbered as they come in the structure.", "The remaining notes are on the crystal's structure and ground state.", "r²SCAN can give a metal moments that are too large, or that the real one lacks, and can choose the wrong order."], "caution": "Some of these results are doubtful; see the notes after them.", "values": {"anisotropy_constant_MJ_per_m3": 0.062, "anisotropy_energy_meV_per_magnetic_atom": 0.031, "easy_axis": "b", "hard_axis": "c", "direction_is_clear_of_the_k_point_error": false, "spin_magnetisation_T": 0.39, "orbital_moments_μB": {"spins along b": {"W1": -0.007, "Mo": 0.004, "Mn": 0.099}, "spins along a": {"W1": -0.012, "Mo": -0.01, "Mn": 0.074}}}, "structure": {"cell": {"a": 3.062, "b": 3.134, "c": 8.28}, "sites": [["W", "1a", 0, 0, 0], ["W", "1b", 0, 0.5, 0.4886], ["Mo", "1c", 0.5, 0, 0.702], ["Mn", "1d", 0.5, 0.5, 0.2097], ["B", "1a", 0, 0, 0.2774], ["B", "1b", 0, 0.5, 0.792], ["B", "1c", 0.5, 0, 0.4005], ["B", "1d", 0.5, 0.5, 0.9179]], "relaxed_in": "r²SCAN", "starting_structure": "a calculated one, made by putting other elements into a structure from the Materials Project or the Crystallography Open Database and relaxing it with the learned potential PET-OMat"}, "ground_state": {"method": "r²SCAN", "program": "dft", "energy_above_hull_meV_per_atom": 8, "magnetic_order": "ferromagnetic"}, "notes_on_the_results": {"notes": ["Spin–orbit coupling is added to the collinear state by second variation. In r²SCAN the spin moments within atomic spheres are Mo 0.04, Mn 2.51, B1 −0.04 μB.", "The easiest direction comes out as b. Spins along a cost 0.031 meV per magnetic atom more, and along c, the hardest, 0.737. The barrier between the first two is K = 0.062 MJ/m³, to within about 0.197 from the k-points and how they are summed. K is too near its error, so which direction is easier isn't settled.", "In meV per magnetic atom, the energy along a less that along b is made of +0.023 from spin–orbit coupling in second variation with smearing, +0.011 from removing the smearing and −0.003 from the dipolar fields between the atoms (without a sample's shape). Half the change in each element's spin–orbit energy is W +0.200, Mo +0.010, Mn −0.114, B +0.000. That splits what two elements cause together equally between them, and would add up to the first part if second order were exact. Here the shares add up to +0.097, which is far from it, so they are at best a rough guide to which element causes the anisotropy.", "Orbital moments are means over a site's atoms, projected on orthogonalised (Löwdin) atomic orbitals, in second variation, and positive where parallel to the atom's spin.", "The anisotropy field 2|K|/M would be 0.40 T and the hardness 0.72, but no field, magnetic hardness or energy product is given as a value, since K's sign isn't settled.", "The elements' parts add up to far more than the first part, as second order isn't enough, so second variation may be far off a self-consistent result.", "The dipolar part is summed over the spin density of the run without spin–orbit coupling. It leaves out each atom's field on itself, taking an atom to be all the points that lie nearest to it. With touching spheres as the atoms, it would be −0.005 meV per magnetic atom, in place of −0.003.", "In its projected form, r²SCAN sees the spin density only along the direction that is being tested, so a tilt of the spins away from that direction has no exchange field.", "The finest k-mesh has 11,664 points. The directions' energies are summed on it by tetrahedra, which have no smearing but converge more slowly with the k-mesh. The density, the spin and orbital moments and the elements' shares have a Gaussian smearing of 0.1 eV. The PAW data and the cutoff, of 528 eV, are the defaults of the DFT code."]}, "run_times": {"this_property": ["r²SCAN single point (8 atoms, 432 k-points, spin-polarised): 23 s on 4 vCPUs (Intel Xeon).", "NumPy and SciPy, dipolar sum over the spin density: 3 s on 4 vCPUs (Intel Xeon).", "r²SCAN single point with force-theorem magnetic anisotropy, continued from the converged state, 2 runs (8 atoms, 432 k-points, spin-polarised): 2.9 min (3,456-point k-mesh for the non-self-consistent bands) and 7.3 min (11,664-point k-mesh for the non-self-consistent bands) on 4 vCPUs (Intel Xeon).", "Together these used 42 vCPU-minutes."]}}